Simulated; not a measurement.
{"formula": "La2AgCuO2Se2", "space_group": "P-4m2", "property": "spin–orbit splittings at the band edges", "method": {"name": "r²SCAN with spin–orbit coupling", "program": "dft", "known_error": "In our tests on 11 semiconductors with no atom heavier than tellurium, r²SCAN's split-off energies were typically 5% under the measured ones (in Carrier and Wei, arXiv:cond-mat/0403409), while its gaps are usually too narrow, and its spin splittings have had only one test against measurement (Sakano et al., arXiv:1205.3005)."}, "notes": ["The bands, and so the gap, were made self-consistent with spin–orbit coupling, with no atom moved.", "The remaining notes are on the crystal's structure and ground state.", "r²SCAN binds monovalent Cu in oxides too weakly against divalent Cu and the metal, by about 0.1 eV for each Cu atom in our test against measurement. So it makes Cu₂O unstable against CuO and Cu, though the real one is stable.", "r²SCAN puts Cu's and Ag's filled d levels too high, so such a compound's gap is typically 0.6 to 1.1 eV too narrow, and can close."], "structure": {"cell": {"a": 4.096, "c": 9.142}, "sites": [["Ag", "1a", 0, 0, 0], ["La", "2g", 0, 0.5, 0.3664], ["Cu", "1b", 0.5, 0.5, 0], ["O", "1c", 0.5, 0.5, 0.5], ["O", "1d", 0, 0, 0.5], ["Se", "2g", 0, 0.5, 0.8163]], "relaxed_in": "r²SCAN", "starting_structure": "a calculated one from the Open Quantum Materials Database"}, "values": {"r²SCAN_gap_without_the_coupling_eV": 1.73, "r²SCAN_gap_with_the_coupling_eV": 1.66, "valence_top_at": "Γ", "conduction_bottom_at": "Γ", "valence_spin_splitting_meV": 0, "valence_spin_splitting_coefficient_α_eV_Å": "under 0.05", "conduction_spin_splitting_meV": 0, "conduction_spin_splitting_coefficient_α_eV_Å": "under 0.05"}, "ground_state": {"method": "r²SCAN", "program": "dft", "energy_above_hull_meV_per_atom": 29, "magnetic_order": "none"}, "notes_on_the_results": {"notes": ["Without the coupling, neither edge is a threefold level that lies clear of the other bands, so no split-off energy is given.", "Spins at the valence edge: the band's two branches lie within 1 meV of each other. Near Γ they have no splitting that is linear in k, or one with a coefficient under 0.05 eV Å. The fit gives about 0.012, which is too small to be resolved here.", "Spins at the conduction edge: the band's two branches lie within 1 meV of each other. Near Γ they have no splitting that is linear in k, or one with a coefficient under 0.05 eV Å. The fit gives about 0.018, which is too small to be resolved here."]}, "run_times": {"this_property": ["r²SCAN+SOC single point with band energies (8 atoms, 64 k-points, with a search for the band edges over many further k-points): 35 s on 16 vCPUs (AMD EPYC)."]}}